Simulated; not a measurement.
{"formula": "(H3O)ReO4", "space_group": "P-1", "property": "relaxed structure and formation energy", "method": {"name": "r²SCAN+rVV10", "program": "dft", "known_error": "On molecular and organic crystals with hydrogen in our tests, none with a Hubbard U, it put 14 formation energies 0.1 eV per atom below their measured enthalpies, and made volumes 5% too small, on average. Its competing phases and elements may have used any of our builds. Put on one zero, their energies agreed within 0.13 meV per atom in nine of ten, but about one magnetic run in fifty ended in another state."}, "notes": ["The values with spin–orbit coupling rest on a further run, with no atom moved. All the others leave it out.", "The hull is built from a list of measured and predicted phases of these elements, in the same method. Most of those were relaxed by a learned potential and then loosely by DFT, which in a few left the potential's cell as it was.", "In our tests the cohesive energies of 22 transition metals missed by 0.4 eV per atom on average, and a compound carries its elements' errors in proportion.", "The formation energy leaves out zero-point energy, which matters with so much hydrogen.", "The cohesive energy is relative to free atoms, and not to free molecules.", "A label such as O1 counts that element's sites, in the structure's order.", "The formation energy is relative to hcp Re, O₂ molecules and H₂ molecules.", "In a crystal of molecules, the gap in r²SCAN+rVV10 was typically 35 to 45% narrower than by G₀W₀ in our tests."], "values": {"formation_energy_eV_per_atom": -1.38, "energy_above_hull_meV_per_atom": 0, "cohesive_energy_eV_per_atom": 4.63, "band_gap_eV": 4.5, "gap_is_direct": false, "least_direct_gap_eV": 4.53, "density_g_per_cm3": 4.47, "volume_Å3_per_atom": 11.11, "magnetic_order": "none", "formation_energy_with_spin_orbit_eV_per_atom": -1.373, "band_gap_with_spin_orbit_eV": 4.47, "least_direct_gap_with_spin_orbit_eV": 4.5, "dimensions_of_bonding": 0, "is_polar": false, "nearest_neighbours_Å": {"O–H": 1.0, "Re–O": 1.71}, "neighbours": {"Re": "4 O (1 at 1.71, 1 at 1.73 and 2 at 1.74 Å) [ReO₄ tetrahedron]", "O1": "1 Re at 1.71 Å", "O2, O3 and O4": "1 H at 1.53 to 1.59 Å (bonded to another atom) and 1 Re at 1.73 to 1.74 Å", "O5": "3 H (1 at 1.00 and 2 at 1.01 Å)", "H1, H2 and H3": "1 O at 1.00 to 1.01 Å, facing 1 O at 1.53 to 1.59 Å (O–H···O 168 to 175°)"}, "shortest_distances_of_other_pairs_Å": {"Re–Re": 3.98}, "lowest_mixture_of_other_formulas": [{"formula": "Re2O7·2H2O", "space_group": "P2_1/m", "share_of_atoms": 0.833, "formation_energy_eV_per_atom": -1.437, "structure_is_from": "the Materials Project"}, {"formula": "H2O", "space_group": "R-3", "share_of_atoms": 0.167, "formation_energy_eV_per_atom": -1.067, "structure_is_from": "the Materials Project"}], "energy_above_that_mixture_meV_per_atom": -5}, "structure": {"cell": {"a": 5.743, "b": 6.097, "c": 6.968, "alpha": 63.88, "beta": 67.56, "gamma": 87.87}, "sites": [["Re", "2i", 0.1354, 0.3819, 0.2463], ["O", "2i", 0.1539, 0.5695, 0.5956], ["O", "2i", 0.09, 0.2546, 0.0811], ["O", "2i", 0.2587, 0.1754, 0.4353], ["O", "2i", 0.3413, 0.6621, 0.065], ["O", "2i", 0.3654, 0.1091, 0.7812], ["H", "2i", 0.2611, 0.1866, 0.8801], ["H", "2i", 0.3165, 0.1407, 0.6477], ["H", "2i", 0.3473, 0.9258, 0.8861]], "relaxed_in": "r²SCAN+rVV10", "before_relaxation": {"source": "a calculated one from the Alexandria database", "space_group": "P-1", "cell": {"a": 6.508, "b": 6.563, "c": 7.034, "alpha": 62.26, "beta": 68.74, "gamma": 87.37}, "sites": [["Re", "2i", 0.1533, 0.3811, 0.2481], ["O", "2i", 0.1135, 0.5885, 0.6011], ["O", "2i", 0.1303, 0.2482, 0.0876], ["O", "2i", 0.2713, 0.2023, 0.4468], ["O", "2i", 0.3187, 0.6563, 0.0575], ["O", "2i", 0.3513, 0.0934, 0.8098], ["H", "2i", 0.2624, 0.1643, 0.9115], ["H", "2i", 0.3136, 0.1417, 0.6662], ["H", "2i", 0.3313, 0.915, 0.9083]]}}, "notes_on_the_results": {"notes": ["DFT reaches this structure both by itself and after a learned potential has taken the relaxation's first steps. No distortion of lower symmetry was looked for, except any that an order of spins or orbitals brings, so the crystal may be unstable against one.", "The strongest bonds, judged by their lengths, form separate ReO₄ and H₃O groups, and the shortest contact between those is O–H at 1.53 Å. Between atoms other than H it is O–O at 2.54 Å.", "Another structure of this formula, one from the Materials Project in space group P1, lies 2 meV per atom above the crystal, which counts as a tie, and has nearly the same volume.", "No moments survive from a start with parallel spins.", "The band gap is indirect, from a point near k = (0.09, 0.12, −0.34) to Γ. The least direct gap lies at a point near k = (0.04, 0.05, −0.33). Here k is in the reciprocal axes of the conventional cell."]}, "run_times": {"relaxation_and_ground_state": ["The learned potential PET-MAD, first guess at the structure, which DFT may not use (18 atoms): 7 s on 4 vCPUs (AMD EPYC).", "r²SCAN+rVV10 single point, 2 runs (18 atoms, 48 k-points, spin-polarised): 7 to 13 s each on 16 vCPUs (Intel Xeon).", "r²SCAN+rVV10 single point (18 atoms, 36 k-points): 9 s on 4 vCPUs (Intel Xeon).", "r²SCAN+rVV10 relaxation, 4 runs (18 atoms): from 9 s (3×3×3 k-mesh, 9 steps) to 16 s (36 k-points, 10 steps) on 16 vCPUs (Intel Xeon), summing to 54 s.", "r²SCAN+rVV10 single point with band energies, 3 runs (18 atoms, 4×4×4 k-mesh): from 8 s (bands at 15 k-points) to 12 s (bands at 37 k-points) on 16 vCPUs (Intel Xeon), summing to 29 s.", "r²SCAN+rVV10+SOC single point with band energies (18 atoms, 36 k-points, bands at 14 k-points): 12 s on 16 vCPUs (Intel Xeon).", "Together these used 32 vCPU-minutes."]}}